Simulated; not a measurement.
{"formula": "LiCu3ZrSe4", "space_group": "P-43m", "property": "spin–orbit splittings at the band edges", "method": {"name": "r²SCAN with spin–orbit coupling", "program": "dft", "known_error": "In our tests on 11 semiconductors with no atom heavier than tellurium, r²SCAN's split-off energies were typically 5% under the measured ones (in Carrier and Wei, arXiv:cond-mat/0403409), while its gaps are usually too narrow, and its spin splittings have had only one test against measurement (Sakano et al., arXiv:1205.3005)."}, "notes": ["The bands, and so the gap, were made self-consistent with spin–orbit coupling, with no atom moved.", "The remaining notes are on the crystal's structure and ground state.", "r²SCAN puts Cu's and Ag's filled d levels too high, so such a compound's gap is typically 0.6 to 1.1 eV too narrow, and can close."], "structure": {"cell": {"a": 5.812}, "sites": [["Li", "1a", 0, 0, 0], ["Cu", "3c", 0, 0.5, 0.5], ["Zr", "1b", 0.5, 0.5, 0.5], ["Se", "4e", 0.2503, 0.2503, 0.2503]], "relaxed_in": "r²SCAN", "starting_structure": "a calculated one from the Open Quantum Materials Database"}, "values": {"r²SCAN_gap_without_the_coupling_eV": 1.94, "r²SCAN_gap_with_the_coupling_eV": 1.93, "valence_top_at": "R", "conduction_bottom_at": "Γ", "valence_split_off_energy_eV": 0.032, "valence_spin_splitting_meV": 0, "conduction_spin_splitting_meV": 0, "conduction_spin_splitting_coefficient_α_eV_Å": "under 0.05"}, "ground_state": {"method": "r²SCAN", "program": "dft", "energy_above_hull_meV_per_atom": 29, "magnetic_order": "none"}, "notes_on_the_results": {"notes": ["Without the coupling, the valence edge at R is a threefold level. With it, the edge there is fourfold, counting spins, and a twofold level lies 32 meV lower, which is the split-off energy.", "Without the coupling, the conduction edge isn't a threefold level that lies clear of the other bands, so it gets no split-off energy.", "Spins at the valence edge: the band's two branches lie within 1 meV of each other. At R the level is fourfold, or nearly, so no one linear coefficient describes it.", "Spins at the conduction edge: the band's two branches lie within 1 meV of each other. Near Γ they have no splitting that is linear in k, or one with a coefficient under 0.05 eV Å."]}, "run_times": {"this_property": ["r²SCAN+SOC single point with band energies (9 atoms, 54 k-points, with a search for the band edges over many further k-points): 22 s on 16 vCPUs (Intel Xeon)."]}}